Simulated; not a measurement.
{"fragment": "Cp", "formula": "C5H5", "covered_by": "O*, 12 in the cell, or 10.4 a nm²", "abbreviations": {"Cp": "cyclopentadienyl, C5H5"}, "face": "NiSi(111)", "about": "Part of a network of reactions for the thermal atomic layer deposition of NiSi on itself. The slab was cut from the crystal at rev-vdW-DF2's lattice (a = 5.156, b = 3.364, c = 5.600 Å), and is 8.2 Å thick, with its lowest 57% of atoms held and Ni and Si outermost. In rev-vdW-DF2 it had the lowest surface energy, by only 1 to 3%, of 39 endings of 9 low-index faces that aren't polar, each in its smallest cell, at chemical potentials midway between those of the film's equilibria with its two neighbouring solids. In rev-vdW-DF2's tests of this slab with Cl, CO and an adatom, a finer k-mesh than the energies' moved an energy of adsorption by up to 0.01 eV (0.8%), a wider cell (where the site was the same) by 0.009 eV (0.7%), and more held layers by 0.03 eV (2.3%), where the percentages are of those energies' mean size.", "method": "Plane-wave PAW DFT in our DFT code. rev-vdW-DF2 made the structures and vibrations, from starts that learned potentials proposed, and r²SCAN+rVV10, optB88-vdW and RPBE are single points on those structures. optB88-vdW is close kin to rev-vdW-DF2, so their agreement shows little. RPBE has no dispersion, so it binds large fragments too weakly, to the slab and to each other. A star marks what is adsorbed. Energies are electronic, with no zero-point energy unless they say so. PET-MAD ran with D3 dispersion. The slab is Ni42Si48, with its lowest 51 atoms held, in a cell of 1.16 nm² by 25 Å, with a dipole correction. Its k-mesh is 2×2 shifted for structures and 3×3 shifted for energies, which are extrapolated from a Gaussian smearing of 0.2 eV. Each energy had a search for lower electronic states. rev-vdW-DF2's also tested for a magnet, and the other methods have spin only where it found one. In a bond or a structure the slab's atoms are marked (s) and the layer's (l), and z is from the slab's highest atom under the layer alone. Atoms count as bonded within 1.22 times the sum of their covalent radii plus 0.1 Å, and hollows of different stacking aren't told apart. Wavenumbers are with the slab held still, so by the reduced mass the stretch of a bond to one of its atoms is too low, by up to about half where that atom is much the lighter. The layer is held still too, so the stretch of a heavy atom's bond to one of its light atoms can be several times too low. The layer's copies are spectators, and whatever the equation names is added to them. Every structure has that same count, which stay whole on the slab but are arranged anew, and its energy is taken against the layer alone, as its own search arranged it, which needn't be the lowest way. What is added can squeeze the spectators into the rest of a small cell, which can cost more than on a wide face at this coverage. Only a metal atom that is added, bare or in a complex, may bond to spectators, and not if one of its ligands is their like. Any other bond to one counts as another species, and so as another step. Whether such a layer would form, or last at a process's temperature, isn't tested here.", "the_layer_alone_in_rev-vdW-DF2": {"copies_by_their_bonds": {"O to 2 Si": 9, "O to 2 Ni and 1 Si": 1, "O to 1 Ni and 2 Si": 1, "O to 1 Ni and 1 Si": 1}, "it_rebuilds_the_face": "It moves atoms of the slab by up to about 1.8 Å."}, "known_errors": ["Against 9 binding energies of H, O and small molecules on Ru, Rh and Ir, derived from measurements, the mean absolute error was 0.33 eV (29% of the mean size) in rev-vdW-DF2, 0.49 (43%) in r²SCAN+rVV10, 0.33 (29%) in optB88-vdW and 0.29 (25%) in RPBE. In rev-vdW-DF2, all of them were too strong. RPBE's error is mostly that of NH₃ and two alkanes, which it binds too weakly or not at all. In rev-vdW-DF2, 7 differences between them of over 0.2 eV (0.61 on average) were 25% off, and 100% had the right sign. So rev-vdW-DF2 missed our pass mark (0.2 eV and 25%, with differences under 50% off and 85% right in sign). Trends between faces are barely tested. No measured case had a halogen, a precursor or a large ligand, or was on Mo or a compound.", "That check is of clean faces. Among spectators only two values were checked, water's binding among O on Ru and CO's barrier to burning among O on Rh (with 0.44 of a layer, against the measured 0.5), and the mean absolute error was 0.18 eV (20% of the mean size) in rev-vdW-DF2, 0.33 (37%) in r²SCAN+rVV10, 0.18 (21%) in optB88-vdW and 0.27 (30%) in RPBE. These are too few for a pass.", "A lower arrangement may exist. A fragment that is no step's reactant has seldom had such a start.", "Of 161 random states and tops on covered faces, a search twice as long from another seed found one lower by over 0.1 eV for 29 (18%), by 1.12 eV at most, and only a higher one for 25. It found one for 1 of the 2 that had none.", "In 14 random cases with no spin in the narrower cells, VASP's r²SCAN+rVV10 gave the saddles' heights over their two ends within 0.008 eV of this program's on average (1.0% of their mean size), and 0.04 eV at worst."], "search": "The learned potential PET-MAD relaxed 118 starts, and then 96 changes to the lowest. Some were set aside, as one of the slab's atoms left its site (7 starts). Another learned potential relaxed the lowest again. DFT relaxed 2 of the proposed structures.", "reaction": "5 CH4(g) → (Cp)* + 7.5 H2(g)", "its_energy_eV": {"clean": {"rev-vdW-DF2": 4.28, "r²SCAN+rVV10": 4.75, "optB88-vdW": 4.32, "RPBE": 5.93}}, "in_rev-vdW-DF2": {"bonded": "C to 1 Si (×3)", "bonded_on_the_clean_face": "C to 1 Si (×3)", "bonds_to_the_slab_Å": {"C1–Si(s)": [1.96], "C3–Si(s)": [1.92], "C5–Si(s)": [1.99]}, "own_bonds_Å": {"C1–C3": 1.55, "C3–C5": 1.54, "C5–C7": 1.49, "C1–C9": 1.5, "C7–C9": 1.35}, "bader_charge_e": -1.55, "bader_charges_e": {"C1": -0.59, "C3": -0.6, "C5": -0.52, "C7": -0.04, "C9": -0.06}, "work_function_eV": {"the_layer_alone": 5.73, "with_it": 5.24}, "to_the_nearest_spectators_Å": ["H6–O(l) 2.63", "H10–O(l) 2.64", "C3–O(l) 2.71"], "structure_Å": "C1 0.00 0.00 1.30; H2 -0.55 -0.80 1.81; C3 -0.80 1.33 1.21; H4 -1.48 1.42 2.08; C5 0.29 2.41 1.22; H6 -0.01 3.39 1.60; C7 1.44 1.76 1.91; H8 2.32 2.30 2.26; C9 1.28 0.42 1.97; H10 2.01 -0.27 2.38; Si(s) 0.50 -0.59 -0.50; Si(s) -1.81 1.35 -0.42; Si(s) 0.68 2.59 -0.73; O(l) -0.95 5.33 0.10; O(l) 3.56 -2.16 1.36; O(l) -2.66 -0.18 -0.07"}, "doubts": ["Some of these results are doubtful; see the notes after them."], "notes_on_the_results": {"doubts": ["(Cp)*, with the layer, moves an atom of the slab by about 2.36 Å, so it doesn't simply lie on the face as that was cut."]}, "run_times": ["a search for a fragment's layers with the learned potential PET-MAD (111 atoms): 2,216 s on 16 vCPUs (AMD EPYC).", "anneals by molecular dynamics, and relaxations with a learned potential, and not DFT (102 atoms): 138 s on one shared H100.", "relaxations with a learned potential, and not DFT, 2 runs (102 to 112 atoms): 2 to 3 s each on one shared H100.", "rev-vdW-DF2 relaxation of a slab in our DFT code, 7 runs (102 to 112 atoms): 75 to 210 s each on 16 vCPUs (AMD EPYC, Intel Xeon).", "rev-vdW-DF2 single point on a slab in our DFT code, with a search for lower electronic states, 6 runs (102 to 112 atoms): 29 to 584 s each on 16 vCPUs (AMD EPYC, Intel Xeon).", "a search for a fragment's poses with the learned potential PET-MAD (100 atoms): 893 s on 16 vCPUs (AMD EPYC).", "a search for a fragment's poses among spectators with the learned potential PET-MAD (112 atoms): 1,493 s on 16 vCPUs (Intel Xeon).", "r²SCAN+rVV10 single point on a slab in our DFT code, with a search for lower electronic states, 3 runs (102 to 112 atoms): 125 to 240 s each on 16 vCPUs (AMD EPYC, Intel Xeon).", "optB88-vdW single point on a slab in our DFT code, with a search for lower electronic states, 3 runs (102 to 112 atoms): 75 to 181 s each on 16 vCPUs (AMD EPYC, Intel Xeon).", "RPBE single point on a slab in our DFT code, with a search for lower electronic states, 3 runs (102 to 112 atoms): 56 to 117 s each on 16 vCPUs (AMD EPYC, Intel Xeon).", "rev-vdW-DF2 force constants of an adsorbate by finite differences in our DFT code, 2 runs (112 atoms): 725 to 728 s each on 16 vCPUs (Intel Xeon)."]}